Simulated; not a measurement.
{"formula": "PbBrF", "space_group": "P4/nmm", "property": "the elastic constants, and the bulk, shear and Young's moduli", "method": {"name": "small strains, starting from the crystal as relaxed in PBE", "program": "our DFT code", "run_in": "PBE", "as_run": ["Our DFT code strained the relaxed crystal, in PBE."], "by_quantity": ["bulk modulus: PBE, Hill's mean"], "in_general": "The cell is strained slightly along each independent direction, its atoms are relaxed, and the elastic constants are read from the stresses, in the ground state's own method and magnetic order. The moduli are Hill's means for a dense polycrystal at 0 K. They say how a perfect crystal gives at first, and nothing of when it yields or breaks. Our DFT code, VASP or ABINIT gives the forces and stresses, and our own scripts fit the constants to them. Outside our DFT code they also relax the atoms, and they correct VASP's stress for its cutoff."}, "notes": ["Our DFT code strained the relaxed crystal, in PBE."], "caution": "Some of these results are doubtful; see the notes after them.", "structure": {"origin_choice": 2, "cell": {"a": 4.143, "c": 8.59}, "sites": [["Pb", "2c", 0.25, 0.25, 0.1768], ["Br", "2c", 0.25, 0.25, 0.6684], ["F", "2a", 0.75, 0.25, 0]], "relaxed_in": "PBE", "starting_structure": "a measured one from the Crystallography Open Database"}, "values": {"bulk_modulus_in_GPa": 13, "shear_modulus_in_GPa": 8, "Young's_modulus_in_GPa": 21}, "notes_on_the_results": {"notes": ["Elastic constants in GPa (atoms relaxed under strains of about 1%, x along a and y in the plane of a and b): C₁₁ = 60.0, C₁₂ = 24.3, C₁₃ = 11.0, C₃₃ = 4.5, C₄₄ = 8.8, C₆₆ = 21.7.", "A polycrystal, by Hill's mean: bulk modulus 13.5 GPa, shear modulus 8.4 GPa, Young's modulus 20.8 GPa, Poisson's ratio 0.24. The crystal is so anisotropic that the mean is only a rough guide, since Reuss's and Voigt's bounds put the bulk modulus between 2.8 and 24.1 GPa and the shear modulus between 3.7 and 13.0 GPa."]}, "run_times": {"this_calculation": ["Our DFT code, PBE relaxation in a fixed cell for the elastic constants, 5 runs (6 atoms, 128 k-points): from 5 s (1 step) to 10 s (4 steps) on 4 vCPUs (AMD EPYC), summing to 37 s."]}}